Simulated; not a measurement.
{"formula": "LaSbO4", "space_group": "P2_1/c", "property": "point defect", "of": {"defect": "interstitial Sb"}, "method": {"name": "HSE06 supercell at one k-point, with the atoms held where r²SCAN left them after a search in PBEsol, and corrected for its size", "program": "VASP 6.6.1, with our DFT code for the band gap and the permittivities, and pydefect 0.10.1 for the correction", "known_error": "This sort of defect wasn't checked systematically, but donors' levels deeper than 0.1 eV were 0.3 eV from measured ones on average, and anion vacancies' 0.5 eV."}, "notes": ["Charges from +5 to +1 were calculated, in a supercell of 96 atoms whose images lie 10.8 Å apart. There, at one mean-value k-point, away from Γ, VASP relaxed 19 defect structures with PBEsol, and then, with r²SCAN, the best at each charge that the defect held. A relaxation stops, often at its first step in the second functional, once it is predicted to gain under 4 meV more in the first or 8 meV in the second, and that gain is counted. One that runs out of steps may have up to 50 meV left. The size correction (after Kumagai and Oba) uses a static permittivity of 12.4 to 18.3 by axis.", "Only its likeliest places were calculated, so a lower one may have been missed. Only the nearest neighbours are listed, so longer bonds may be left out.", "The remaining notes are on the crystal's structure and ground state.", "The gap in r²SCAN is typically 20 to 30% too narrow, by our tests."], "caution": "Some of these results are doubtful; see the notes after them.", "structure": {"cell": {"a": 5.421, "b": 5.095, "c": 13.672, "beta": 109.52}, "sites": [["La", "4e", 0.1553, 0.1994, 0.1638], ["Sb", "4e", 0.4189, 0.2485, 0.4306], ["O", "4e", 0.0877, 0.1244, 0.333], ["O", "4e", 0.2563, 0.5638, 0.4722], ["O", "4e", 0.3632, 0.0714, 0.5552], ["O", "4e", 0.4948, 0.1045, 0.8136]], "relaxed_in": "r²SCAN", "starting_structure": "a calculated one from the Materials Project"}, "values": {"host_band_gap_eV": 4.96, "stable_charges": [5, 3, 1, 0], "further_charges_may_be_stable": true, "transition_levels": [{"charges": "+5/+3", "above_valence_band_eV": 1.84, "below_conduction_band_eV": 3.12}, {"charges": "+3/+1", "above_valence_band_eV": 3.67, "below_conduction_band_eV": 1.29}, {"charges": "+1/0", "above_valence_band_eV": null, "below_conduction_band_eV": null}]}, "ground_state": {"method": "r²SCAN", "program": "our DFT code", "energy_above_hull_meV_per_atom": 0, "magnetic_order": "none"}, "notes_on_the_results": {"notes": ["VASP then ran HSE06 on five of the defect's structures and on the perfect cell, with the atoms held. Those are the states that were stable in r²SCAN or might become so, and the hybrid hasn't tested any other charge. The valence-band top is the perfect cell's highest level, moved by r²SCAN's step from its k-point to the true top, and the gap of 5.0 eV is HSE06's by our DFT code. These values leave out spin–orbit coupling, which hardly changes the ground state's gap.", "As the Fermi level rises through the gap, the defect's charge goes from +5 to +3, then +1, then 0. (+5/+3) lies 1.84 eV above the valence-band top and 3.12 eV below the conduction-band bottom. It takes more than one electron at once (negative U), and there the charge +4 lies 0.48 eV higher. (+3/+1) lies 3.67 eV above the valence-band top and 1.29 eV below the conduction-band bottom. It takes more than one electron at once, but there the charge +2 lies 0.07 eV higher, so near that a negative U isn't shown. (+1/0) isn't settled: at a charge of 0, its electron might trap itself in so polar a crystal, and no distortion that would trap it was calculated. It isn't known whether the defect can turn negative.", "Counting from the valence-band top, the study from r²SCAN's energies, in the same gap, has (+5/+3) at 1.79 eV; (+3/+2) at 3.63 eV; (+2/+1) at 3.66 eV; (+1/0) not settled.", "At a charge of +3, it has 3 O at 1.96 to 2.10 Å. At a charge of +1, it has 3 O at 1.88 to 2.14 Å. At a charge of +5, it has 6 O at 1.95 to 2.14 Å.", "At a charge of +5 the correction for the cell's size is 3.8 eV. It takes the charge as a point, and hasn't been tested here at so high a charge, so what rests on that state is less sure than usual.", "HSE06 often makes so wide a gap too narrow, by a few tenths of an eV or, in the widest, by over 2 eV, so levels may lie further from one edge or both than is given, and one just inside the true gap may be missed.", "The remaining notes are on the crystal's structure and ground state.", "Only estimates put some other structures of this formula higher, so one may still be lower. They rest partly on a stored DFT result in ABINIT's r²SCAN, shifted by a fit to the scale of our DFT code's r²SCAN, and partly on a structure that a learned potential relaxed, and DFT didn't."]}, "run_times": {"this_property": ["Our DFT code, r²SCAN single point (24 atoms, 32 k-points): 17 s on 4 vCPUs (AMD EPYC).", "Our DFT code, HSE06 single point (24 atoms, 18 k-points): 1.7 min on 16 vCPUs (AMD EPYC).", "Our DFT code, r²SCAN single point with band energies (24 atoms, 60 k-points, bands at 4 k-points): 11 s on 16 vCPUs (AMD EPYC).", "Our DFT code, r²SCAN DFPT Γ-point phonons, permittivity and Born charges with their ground state (24 atoms, 32 k-points, further k-points of its own for the field's response): 80 s on 16 vCPUs (AMD EPYC).", "pydefect, finite-size charge corrections, 29 runs: 2 to 3 s each on 4 vCPUs, summing to 66 s.", "Its runs, timed or not, include those on the perfect crystal, and the semilocal search for the defect's structures."]}}